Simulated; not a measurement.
{"formula": "ScAl3", "space_group": "Pm-3m", "property": "dilute substitutional solute", "of": {"solute": "Rh"}, "method": {"name": "r²SCAN supercell, relaxed in a fixed cell and corrected for its strain", "program": "dft", "known_error": "In pure non-magnetic metals, plain r²SCAN missed 22 measured heats of solution by 0.13 eV on average and up to 0.5, 32 changes of volume by 0.6 Å³ and up to 3.8, with transition metals' the worst, and 18 bindings with a vacancy by 0.07 eV and up to 0.2, and all three heats at saturation were 0.3 to 0.7 eV too high; no compound was checked."}, "notes": ["One atom of Rh took the place of one of Al or Sc in a supercell of 48 atoms that repeats every 10.0 Å, and the atoms were relaxed in the fixed cell. Each of two unlike sites was calculated.", "No site between the atoms was calculated. Each relaxation kept its starting symmetry, so a lower form with less would have been missed. Zero-point motion and the entropy of vibrations are left out."], "caution": "The crystal's structure or ground state is in some doubt; see the notes after the results.", "structure": {"cell": {"a": 4.086}, "sites": [["Sc", "1a", 0, 0, 0], ["Al", "3c", 0, 0.5, 0.5]], "relaxed_in": "r²SCAN", "starting_structure": "a calculated one from the Materials Project"}, "values": {"replaces": "Al", "heat_of_solution_from_its_element_eV": -1.68, "chemical_potential_of_the_replaced_atom_for_that_heat_from_its_element_eV": -0.33, "heat_of_solution_at_saturation_eV": 0.71, "change_of_volume_Å3_per_solute_atom": -2.9, "strongest_binding_with_a_neighbouring_vacancy_that_is_not_rare_at_that_chemical_potential_eV": -0.43, "that_vacancy_is_of": "Al"}, "ground_state": {"method": "r²SCAN", "program": "dft", "energy_above_hull_meV_per_atom": 0, "magnetic_order": "none"}, "notes_on_the_results": {"notes": ["Its heat of solution on Al is −1.68 eV, counted from fcc Rh (space group Fm-3m), so dissolving it gives off heat. That is for the growth of the host that favours the solute most, with a chemical potential, counted from the element at 0 K, of −0.33 eV for Al, in equilibrium with solid ScAl₂ from the Materials Project. It would be −0.90 eV on Sc, in the growth that favours each. So those differences aren't site preferences. In a growth in which the host is poorest in Al, the Rh prefers the site of Al to that of Sc by 1.78 eV. In a growth in which the host is poorest in Sc, the Rh prefers the site of Al to that of Sc by 0.45 eV. At saturation the heat on Al is 0.71 eV, with chemical potentials, counted from the elements at 0 K, of −2.39 eV for Rh and −0.33 eV for Al, in equilibrium with solid ScAl₂ from the Materials Project and solid Sc₂Rh₃Al₉ from Alexandria. That heat depends on how stable solid Sc₂Rh₃Al₉ really is, for which only a predicted structure was used. The higher that is, the less dissolves.", "Relaxing moves the nearest atoms: 4 Sc by 0.07 Å outwards on average; 8 Al by 0.13 Å inwards on average. By the cell's stress and the host's bulk modulus, each atom of Rh would shrink the crystal by 2.9 Å³, or 17% of a mean atom's volume. The Rh has next to no moment.", "Its binding energy with a vacancy of Al at 2.89 Å is −0.43 eV, so they repel. There the Rh, which is on Al, moves 0.13 Å away from the empty site. With other neighbours it is 0.03 eV for Sc at 2.89 Å. Each is counted from the solute and the vacancy in cells of their own, with every cell corrected for its strain. A lone vacancy takes 1.19 eV on Al and 1.53 eV on Sc, in the growth for which the heat of solution is given. A kind that takes over 0.3 eV more than the cheapest is rare, and its binding doesn't count.", "The remaining notes are on the crystal's structure and ground state.", "Learned potentials relaxed some other structures of this formula and put them higher, and DFT didn't calculate them, so one may still be lower."]}, "run_times": {"this_property": ["Choice of a supercell: 2 s on 16 vCPUs (Intel Xeon).", "r²SCAN single point, 3 runs (4 atoms, 2,304 k-points): 13 to 18 s each on 4 vCPUs (AMD EPYC), summing to 48 s.", "r²SCAN single point, 14 runs: from 25 s (47 atoms, 3×3×3 k-mesh, spin-polarised) to 2.7 min (47 atoms, 192 k-points) on 16 vCPUs (AMD EPYC), summing to 15 min.", "r²SCAN relaxation in a fixed cell, 12 runs (3×3×3 k-mesh): from 14 s (48 atoms, 3 steps) to 70 s (47 atoms, 5 steps) on 16 vCPUs, summing to 5.4 min.", "Together these used 5.6 vCPU-hours.", "Its runs, timed or not, include those on the perfect crystal, but not any shared ones behind its elements' energies and its competing phases."]}}